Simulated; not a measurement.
{"property": "how strain changes a hop's barrier", "host": "zircon-type ZrSiO4", "formula": "ZrSiO4", "defect": "an interstitial Cr", "symbol": "Cr_i", "method": "Plane-wave PAW DFT, in a supercell of 180 sites with one k-point away from Γ, Gaussian smearing of 0.01 eV and no symmetry, at 0 K and without vibrations, dispersion or spin–orbit coupling. The starts are the lowest form and the highest saddle of the lowest path for long-range travel that a search with elastic bands had found in r²SCAN, without strain and with an older build. r²SCAN relaxed the atoms to 0.005 eV/Å without strain, and to 0.01 at each strain of the series. The saddle, to twice those forces, came from a minimum-mode search that tested its curvature and order once but not its ends, and was mostly followed by relaxations across that mode and our own Newton steps along it. HSE06 and PBEsol each moved the atoms again, without strain. Each method has its own lattice and elastic constants, and its cutoff's middle is 570 eV in r²SCAN, 510 eV in HSE06 and 510 eV in PBEsol. Each relaxed cell was searched for lower electronic states, with an open shell's net spin held. A strained one starts from the unstrained structure and magnetic order, so another form may come lower under strain. Dipoles come from the stress less the perfect supercell's, averaged over the defect's own symmetry. Charged formation energies have Kumagai and Oba's correction, with r²SCAN's static permittivity and its slope in the strain. Their dipoles take the band edge's own slope, in place of the program's estimated offset. A barrier is a plain difference of energies.", "known_error": "This kind missed its check against measurements. The main methods missed five measured migration volumes, all small, by 93% of their mean size on average. Only one was in a host with a gap, germanium, where r²SCAN has the right sign but over twice the size. No saddle's anisotropy was checked. A migration volume can depend on the supercell's size, mostly in oxides and Ge. In r²SCAN a larger supercell changed 13 of 77 migration volumes by over 10% and 0.5 Å³, with a median of 19% among those. Ten of them were among the 32 in oxides, and two among the five in Ge.", "definitions": "Strain and stress are positive in tension. The conventional cell's a lies along x and its b in the plane of x and y, and tensors are listed as xx, yy, zz, yz, xz and xy. The elastic dipole is minus the formation energy's slope in the strain, with the atoms' chemical potentials fixed. The relaxation volume is that energy's slope in the pressure, where 1 Å³ is 6.24 meV/GPa. It's the crystal's change of volume at a fixed number of sites. An atom's listed neighbours are only its nearest, and may leave out bonds that are over about a tenth longer. A charged defect's values depend on where its electrons go, and have the Fermi level tied to the valence band's top unless they name the conduction band. Where a strain splits either edge, dipoles and slopes take its mean. The barrier is the saddle's energy over the lowest form's, which needn't lie beside it, and leaves out the defect's formation. The migration dipole is the saddle's less the mean over the lowest form's orientations, and a positive migration volume means that pressure raises the barrier. Under biaxial strain the crystal is a film on the named plane with a free face, and under uniaxial stress a bar along the named direction with free sides, both by linear elasticity. Slopes are for the printed orientation under each equivalent plane or direction. The series takes at each sign the one that lowers the energy most, as if the defect could turn, and does so for the form and the saddle separately, so it gives the easiest copy of this hop, which needn't be enough for long-range travel. The barrier's slopes hold only while a strain splits the lowest form's orientations by less than kT.", "notes": ["This charge needn't be the stable one at a given Fermi level.", "Without strain, one such path runs only along one line, or any equivalent one, and the search found none as low that spreads further.", "All the methods share a supercell and k-point that needn't have the host's symmetry. Where an unpaired electron has nearly equal orbitals to choose from, that can pick one or turn the dipole.", "At some strains the program doubted the state or energy of the saddle (changed_orbitals)."], "host_crystal": {"space_group": "I4_1/amd", "a_b_c_Å": {"r²SCAN": [6.623, 6.623, 5.988], "HSE06": [6.616, 6.616, 5.966], "PBEsol": [6.616, 6.616, 5.976]}, "volume_per_atom_Å3": {"r²SCAN": 10.94, "HSE06": 10.88, "PBEsol": 10.9}, "bulk_modulus_GPa": {"r²SCAN": 223, "HSE06": 223, "PBEsol": 217}, "elastic_constants_in_r²SCAN_GPa": {"C11": 417, "C12": 66, "C13": 154, "C33": 480, "C44": 110, "C66": 49}, "band_gap_eV": {"r²SCAN": 5.24, "HSE06": 6.49, "PBEsol": 4.7}, "gap_under_pressure_meV_per_GPa": {"r²SCAN": 27.6, "HSE06": 27.5, "PBEsol": 25.8}}, "lowest_form": {"charge": 3, "net_spin_μB": 3, "structure_in_r²SCAN": {"point_group_within_0.04_Å": "2", "in_words": "One Cr lies between the sites, with 6 O at 1.92 to 1.99 Å and 2 Si at 2.54 Å. The host's other largest moves are O by 0.44 Å and O by 0.43 Å. The largest moments, in μB, are 2.58 on Cr.", "nearest_atoms_Å": ["Cr 0.00 0.00 0.00", "O 1.87 -0.28 0.31", "O -1.87 -0.28 -0.30", "O 0.41 1.58 -1.14", "O 0.36 -1.33 -1.43", "O -0.36 -1.33 1.44", "O -0.41 1.58 1.14", "Si -1.83 -1.61 0.73", "Si 1.83 -1.60 -0.73"]}, "Bader_charges_and_volumes_in_r²SCAN": "Cr +1.78 e and 7.2 Å³; the perfect host's O -1.52 e and 13.3 Å³; the perfect host's Si +3.32 e and 2.8 Å³; the perfect host's Zr +2.77 e and 9.6 Å³", "elastic_dipole_eV": {"r²SCAN": [22.2, 10.0, 12.0, 0.0, -1.3, 0.0], "HSE06": [22.2, 9.4, 13.3, 0.0, -1.5, 0.0], "PBEsol": [19.3, 8.1, 13.0, 0.0, -1.9, 0.0]}, "relaxation_volume_Å3": {"r²SCAN": 10.9, "HSE06": 11.0, "PBEsol": 10.0}, "relaxation_volume_with_the_Fermi_level_at_the_conduction_band_Å3": {"r²SCAN": 24.2, "HSE06": 24.2, "PBEsol": 22.4}}, "saddle": {"charge": 3, "net_spin_μB": 3, "structure_in_r²SCAN": {"point_group_within_0.04_Å": "1", "in_words": "One Cr lies between the sites, with 4 O at 1.88 to 1.94 Å, 1 O at 2.19 Å, 1 Si at 2.59 Å and 1 Zr at 2.67 Å. The host's other largest moves are Zr by 0.43 Å and O by 0.31 Å. The largest moments, in μB, are 2.59 on Cr.", "nearest_atoms_Å": ["Cr 0.00 0.00 0.00", "O 1.72 -0.64 0.42", "O -0.65 1.69 -0.50", "O -1.65 -0.46 0.89", "O -0.46 -1.61 -0.97", "O 0.41 1.37 1.65", "Si -1.83 -1.83 -0.05", "Zr 1.89 1.89 -0.05"]}, "Bader_charges_and_volumes_in_r²SCAN": "Cr +1.77 e and 7.7 Å³", "elastic_dipole_eV": {"r²SCAN": [23.1, 22.4, 7.3, -3.0, 3.0, -3.1], "HSE06": [23.3, 22.6, 8.3, -3.1, 3.1, -3.1], "PBEsol": [19.9, 19.4, 8.4, -2.8, 2.8, -2.8]}, "relaxation_volume_Å3": {"r²SCAN": 14.0, "HSE06": 14.4, "PBEsol": 12.7}, "relaxation_volume_with_the_Fermi_level_at_the_conduction_band_Å3": {"r²SCAN": 27.2, "HSE06": 27.6, "PBEsol": 25.2}}, "hop": {"largest_moves_between_its_ends": "Cr by (-0.1, 0.1, -1.5) Å", "barrier_eV": {"r²SCAN": 1.32, "HSE06": 1.31, "PBEsol": 1.2}, "migration_dipole_eV": {"r²SCAN": [7.0, 6.3, -4.7, -3.0, 3.0, -3.1], "HSE06": [7.5, 6.8, -5.0, -3.1, 3.1, -3.1], "PBEsol": [6.1, 5.7, -4.6, -2.8, 2.8, -2.8]}, "migration_volume_Å3": {"r²SCAN": 3.1, "HSE06": 3.4, "PBEsol": 2.7}, "slopes_of_the_barrier": {"meV_per_%_of_biaxial_strain": {"(0 0 1)": {"r²SCAN": -164, "HSE06": -175, "PBEsol": -147}}, "meV_per_%_of_strain_under_uniaxial_stress": {"[1 0 0]": {"r²SCAN": -82, "HSE06": -87, "PBEsol": -72}, "[0 1 0]": {"r²SCAN": -75, "HSE06": -80, "PBEsol": -67}}}, "classical_rates_with_an_assumed_prefactor_of_1e13_per_s": {"at_400_°C": {"log10_of_hops_per_s": {"r²SCAN": 3.1, "HSE06": 3.2, "PBEsol": 4.0}, "factor_at_1_GPa_of_pressure": {"r²SCAN": 0.72, "HSE06": 0.7, "PBEsol": 0.75}, "range_of_the_methods_in_decades": 0.9}}}, "agreement_of_the_methods": "Each of the defect's volumes and slopes has 3 methods. Of the 8 that aren't close to zero, they agree on every sign, and their range is a median 13% of the largest size.", "series_in_r²SCAN": {"hydrostatic_pressure": {"volume_change_%": [-1.5, 0.0, 1.5], "pressure_GPa": [3.48, 0.0, -3.21], "lowest_form": {"mean_distance_from_Cr_to_its_6_nearest_O_Å": [1.96, 1.965, 1.971]}, "saddle": {"mean_distance_from_Cr_to_its_4_nearest_O_Å": [1.902, 1.906, 1.91]}, "barrier_eV": [1.378, 1.317, 1.251]}, "biaxial_strain_on_(0 0 1)": {"strain_%": [-2.0, -1.0, 0.0, 1.0, 2.0], "stress_GPa": [-8.51, -4.05, 0.0, 3.64, 6.89], "volume_change_per_unit_strain": 1.36, "lowest_form": {"mean_distance_from_Cr_to_its_6_nearest_O_Å": [1.951, 1.958, 1.965, 1.972, 1.98]}, "saddle": {"mean_distance_from_Cr_to_its_4_nearest_O_Å": [1.89, 1.897, 1.906, 1.912, 1.92]}, "barrier_eV": [1.625, 1.475, 1.317, 1.151, 0.983]}, "uniaxial_stress_along_[1 0 0]_unless_another_is_named": {"strain_%": [-1.0, 0.0, 1.0], "stress_GPa": [-3.81, 0.0, 3.53], "volume_change_per_unit_strain": 0.65, "lowest_form": {"direction": ["[0 1 0]", null, "[1 0 0]"], "mean_distance_from_Cr_to_its_6_nearest_O_Å": [1.962, 1.965, 1.968]}, "saddle": {"direction": ["[0 1 0]", null, "[1 0 0]"], "mean_distance_from_Cr_to_its_4_nearest_O_Å": [1.902, 1.906, 1.908]}, "barrier_eV": [1.454, 1.317, 1.301]}}, "run_times": ["r²SCAN relaxation and search for lower states of the perfect supercell, in the DFT code (180 atoms): 416 s on 8 vCPUs (AMD EPYC).", "r²SCAN relaxation and search for lower states, in the DFT code (181 atoms): 446 s on 8 vCPUs (AMD EPYC 9755).", "r²SCAN relaxations and searches for lower states under strain of the perfect supercell, in the DFT code, 4 runs (180 atoms): 612 to 976 s each on 8 vCPUs (AMD EPYC).", "r²SCAN relaxations and searches for lower states under strain, in the DFT code (181 atoms): 2,478 s on 8 vCPUs (AMD EPYC 9755).", "r²SCAN saddle search and search for lower states, in the DFT code (181 atoms): 2,497 s on 8 vCPUs (AMD EPYC 9755).", "r²SCAN saddle searches and searches for lower states under strain, in the DFT code (181 atoms): 16,507 s on 8 vCPUs (AMD EPYC 9755).", "HSE06 relaxation and search for lower states of the perfect supercell, in the DFT code (180 atoms): 40 s on one H100.", "HSE06 relaxation and search for lower states, in the DFT code (181 atoms): 32 s on one H100.", "HSE06 saddle search and search for lower states, in the DFT code (181 atoms): 34 s on one H100.", "PBEsol relaxation and search for lower states of the perfect supercell, in the DFT code (180 atoms): 130 s on 8 vCPUs (AMD EPYC).", "PBEsol relaxation and search for lower states, in the DFT code (181 atoms): 249 s on 8 vCPUs (AMD EPYC 9755).", "PBEsol saddle search and search for lower states, in the DFT code (181 atoms): 311 s on 8 vCPUs (AMD EPYC 9755)."]}